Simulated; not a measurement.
{"formula": "C15H16N2O2", "space_group": "P-1", "property": "Bader charges", "method": {"name": "r²SCAN+rVV10, with Bader's analysis of the density", "program": "our DFT code", "known_error": "In our tests on over 100 crystals, our DFT code's and VASP's mean charges of an element differed by 0.01 e in the median, and by about 0.3 e at most, in perchlorates, where our DFT code's match a calculation with all the electrons."}, "notes": ["Sites are numbered by element in the order of the structure's list, and are given only where an element's atoms differ by 0.05 e or more.", "A Bader charge is not an oxidation state: in a salt it's usually smaller, and in an alloy it also counts how the atoms share the space.", "Our own script averages the atoms' charges, and gives any maximum of the density on a bond between two like atoms of a non-metal or metalloid to those atoms.", "The remaining notes are on the crystal's structure and ground state.", "In a crystal of molecules, the gap in r²SCAN+rVV10 was typically 35 to 45% narrower than by G₀W₀ in our tests."], "values": {"mean_charges_e": {"C": 0.19, "H": 0.16, "O": -1.29, "N": -1.37}, "charges_of_unlike_sites_e": {"C1": 0.46, "C2": -0.03, "C3": 0.02, "C4": -0.07, "C5": 0.0, "C6": -0.06, "C7": 1.12, "C8": -0.07, "C9": -0.07, "C10": -0.05, "C11": 1.73, "C12": -0.07, "C13": -0.04, "C14": 0.01, "C15": -0.05, "H1": 0.07, "H2": 0.11, "H3": 0.08, "H4": 0.03, "H5": 0.1, "H6": 0.06, "H7": 0.56, "H8": 0.11, "H9": 0.07, "H10": 0.06, "H11": 0.07, "H12": 0.06, "H13": 0.52, "H14": 0.51, "H15": 0.05, "H16": 0.05}, "mean_basin_volumes_Å3": {"C": 10.3, "H": 5.8, "O": 17.2, "N": 15.5}}, "structure": {"cell": {"a": 8.503, "b": 8.923, "c": 9.106, "alpha": 75.14, "beta": 87.86, "gamma": 72.88}, "sites": [["C", "2i", -0.0002, 0.3842, 0.2702], ["C", "2i", 0.0116, 0.2534, 0.0714], ["C", "2i", 0.0678, 0.7004, 0.8017], ["C", "2i", 0.1458, 0.2103, 0.6604], ["C", "2i", 0.1548, 0.2879, 0.0249], ["C", "2i", 0.1657, 0.0648, 0.7705], ["C", "2i", 0.2215, 0.3742, 0.1032], ["C", "2i", 0.2814, 0.8731, 0.4576], ["C", "2i", 0.2817, 0.2637, 0.613], ["C", "2i", 0.3216, 0.9741, 0.8349], ["C", "2i", 0.3616, 0.6693, 0.2941], ["C", "2i", 0.3971, 0.7211, 0.5517], ["C", "2i", 0.4164, 0.7689, 0.3813], ["C", "2i", 0.4392, 0.1726, 0.6744], ["C", "2i", 0.4573, 0.0283, 0.7867], ["H", "2i", 0.0421, 0.808, 0.9925], ["H", "2i", 0.0551, 0.5716, 0.6341], ["H", "2i", 0.023, 0.2808, 0.6139], ["H", "2i", 0.0587, 0.0241, 0.8054], ["H", "2i", 0.1797, 0.7287, 0.7623], ["H", "2i", 0.1564, 0.8742, 0.4372], ["H", "2i", 0.1849, 0.4965, 0.2732], ["H", "2i", 0.2176, 0.2543, 0.9273], ["H", "2i", 0.268, 0.377, 0.5272], ["H", "2i", 0.2971, 0.9872, 0.4649], ["H", "2i", 0.3385, 0.8619, 0.9231], ["H", "2i", 0.3535, 0.6163, 0.5947], ["H", "2i", 0.391, 0.4945, 0.1115], ["H", "2i", 0.417, 0.383, 0.9717], ["H", "2i", 0.4209, 0.042, 0.1635], ["H", "2i", 0.49, 0.733, 0.6225], ["O", "2i", 0.2436, 0.6144, 0.346], ["O", "2i", 0.4354, 0.6454, 0.1759], ["N", "2i", 0.1399, 0.4205, 0.2226], ["N", "2i", 0.3597, 0.4122, 0.0651]], "relaxed_in": "r²SCAN+rVV10", "starting_structure": "a measured one from the Crystallography Open Database"}, "ground_state": {"method": "r²SCAN+rVV10", "program": "our DFT code", "energy_above_hull_meV_per_atom": 168, "magnetic_order": "none"}, "notes_on_the_results": {"notes": ["The basins leave out 2% of the cell, where the density is under 0.001 electrons per bohr³."]}, "run_times": {"this_property": ["Our DFT code, r²SCAN+rVV10 single point with Bader charges (70 atoms, 72 k-points): 38 s on 16 vCPUs (AMD EPYC)."]}}